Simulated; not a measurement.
{"formula": "CuGeAsS", "space_group": "R3m", "property": "phonon spectrum", "method": {"name": "harmonic phonons by finite displacements in r²SCAN", "program": "The DFT code for the forces and phonopy 4.13 for the interpolation, with our own scripts for the force constants and sums", "known_error": "In our tests on crystals that r²SCAN makes metals without moments, the entropy at 298 K was typically 2% from the measured one and at worst 13% too low (13 crystals), the highest optical frequency at Γ, without any longitudinal shift, typically 4% and at worst 14% (14), and the zone's boundary wasn't tested."}, "notes": ["The force constants are from frozen waves at 4 distinct wavevectors, on a superlattice that is at least 7 Å across.", "The electrons are smeared by 0.15 eV, which weakens any anomaly that comes from the Fermi surface.", "On a superlattice under 10 Å across the displacements may be off by 5% or more, since it has few of the long waves on which they rest.", "The sums over the modes are given whether or not the crystal survives to each temperature, and leave out anharmonicity, thermal expansion and the electrons' part.", "The k-points can move a metal's low modes far: in our tests a denser mesh raised one by half in one metal, and made a large imaginary one real in another.", "An instability that the Fermi surface causes between the calculated wavevectors could be missed, as could a weak one to a uniform strain.", "The Debye temperature is that of a Debye spectrum with the same mean frequency, and can lie far from the usual one, which rests on the sound waves.", "The dispersion's lines are in the reciprocal axes of the conventional cell, and run from Γ up to the wave that doubles the primitive cell. A point with * is interpolated, which is least sure for the lowest branches, and can make a real mode imaginary. On a superlattice under 10 Å across, a low mode with * can be off by half or more, as one was in our test of HfVGe.", "Wavevectors q are in the reciprocal axes of the conventional cell.", "The remaining notes are on the crystal's structure and ground state.", "r²SCAN puts Cu's and Ag's filled d levels too high, so such a compound's gap is typically 0.6 to 1.1 eV too narrow, and can close."], "caution": "Some of these results are doubtful; see the notes after them.", "structure": {"cell": {"a": 3.843, "c": 18.811}, "sites": [["Cu", "3a", 0, 0, 0], ["Ge", "3a", 0, 0, 0.4823], ["As", "3a", 0, 0, 0.8728], ["S", "3a", 0, 0, 0.3642]], "relaxed_in": "r²SCAN", "starting_structure": "a calculated one from the Alexandria database"}, "values": {"has_imaginary_modes": false, "highest_frequency_cm-1": 402, "optical_frequencies_at_gamma_cm-1": [66, 66, 151, 243, 243, 260, 260, 261, 379], "frequencies_at_zone_boundary_cm-1": {"q = (0, 0, 3/2)": [48, 48, 58, 58, 116, 136, 244, 244, 250, 262, 262, 402], "q = (0, 1/2, 1)": [65, 68, 85, 91, 152, 184, 228, 244, 256, 271, 309, 375], "q = (1/2, 0, 1/2)": [75, 86, 98, 112, 149, 173, 222, 242, 250, 275, 305, 383]}, "dispersion_cm-1": {"(ζ, 0, 0)": {"ζ = 0": [0, 0, 0, 66, 66, 151, 243, 243, 260, 260, 261, 379], "ζ = 3/8*": [66, 73, 82, 115, 143, 166, 227, 245, 257, 269, 296, 380], "ζ = 3/4*": [65, 71, 72, 108, 124, 149, 237, 249, 258, 263, 276, 388], "ζ = 9/8*": [41, 64, 66, 78, 99, 144, 245, 247, 254, 259, 264, 393], "ζ = 3/2": [65, 68, 85, 91, 152, 184, 228, 244, 256, 271, 309, 375]}, "(ζ, ζ, 0)": {"ζ = 0": [0, 0, 0, 66, 66, 151, 243, 243, 260, 260, 261, 379], "ζ = 1/6*": [50, 70, 86, 111, 119, 156, 235, 252, 258, 264, 280, 379], "ζ = 1/4*": [68, 95, 106, 118, 143, 166, 223, 247, 249, 279, 298, 379], "ζ = 1/3*": [79, 86, 103, 139, 148, 171, 221, 241, 247, 287, 302, 378], "ζ = 1/2": [65, 68, 85, 91, 152, 184, 228, 244, 256, 271, 309, 375]}, "(0, 0, ζ)": {"ζ = 0": [0, 0, 0, 66, 66, 151, 243, 243, 260, 260, 261, 379], "ζ = 3/8*": [16, 16, 39, 66, 66, 150, 243, 243, 259, 260, 260, 383], "ζ = 3/4*": [30, 30, 64, 64, 74, 148, 243, 243, 255, 261, 261, 391], "ζ = 9/8*": [42, 42, 61, 61, 102, 142, 243, 243, 251, 262, 262, 399], "ζ = 3/2": [48, 48, 58, 58, 116, 136, 244, 244, 250, 262, 262, 402]}}, "density_of_states": {"bin_width_cm-1": 25, "percent_of_modes": [0, 2, 10, 15, 8, 7, 7, 1, 2, 15, 15, 6, 3, 0, 0, 8, 0]}, "mean_frequency_cm-1": 192, "mean_frequency_by_element_cm-1": {"Cu": 124, "Ge": 192, "As": 180, "S": 271}, "debye_temperature_of_the_mean_frequency_K": 368, "widest_gap_cm-1": 66, "branch_groups": [{"branches": 6, "range_cm-1": [0, 184], "kinetic_energy_percent": {"Cu": 45, "Ge": 24, "As": 23}}, {"branches": 5, "range_cm-1": [220, 309], "kinetic_energy_percent": {"S": 37, "As": 32, "Ge": 24}}, {"branches": 1, "range_cm-1": [375, 402], "kinetic_energy_percent": {"S": 67, "Ge": 31}}], "zero_point_energy_meV_per_atom": 35.6, "vibrational_free_energy_meV_per_atom": {"50 K": 35, "100 K": 31, "200 K": 13, "298 K": -15, "600 K": -143, "1000 K": -373}, "vibrational_entropy_J_per_K_mol_atoms": {"50 K": 3.6, "100 K": 10.8, "200 K": 23.1, "298 K": 31.9, "600 K": 48.6, "1000 K": 61.1}, "isochoric_heat_capacity_J_per_K_mol_atoms": {"50 K": 6.8, "100 K": 14.2, "200 K": 20.8, "298 K": 22.9, "600 K": 24.4, "1000 K": 24.7}, "isochoric_specific_heat_at_298_K_J_per_g_K": 0.377, "mean_on_site_force_constant_N_per_m": {"Cu": 71, "Ge": 200, "As": 168, "S": 154}, "rms_displacement_along_one_axis_at_298_K_Å": {"Cu": 0.118, "Ge": 0.092, "As": 0.091, "S": 0.098}, "rms_displacement_along_one_axis_at_0_K_Å": {"Cu": 0.051, "Ge": 0.041, "As": 0.041, "S": 0.05}, "rms_displacement_by_axis_at_298_K_Å": {"Cu": {"c": 0.114, "perpendicular to c": 0.12}, "Ge": {"c": 0.094, "perpendicular to c": 0.091}, "As": {"c": 0.09, "perpendicular to c": 0.092}, "S": {"c": 0.093, "perpendicular to c": 0.1}}}, "ground_state": {"method": "r²SCAN", "program": "dft", "energy_above_hull_meV_per_atom": 0, "magnetic_order": "none"}, "notes_on_the_results": {"notes": ["The zone's boundary is listed only where a wave doubles the cell. The softest mode there has 43% of its kinetic energy on Ge, 38% on As and 13% on Cu, and moves the atoms mostly perpendicular to c.", "It's calculated as a metal, without LO–TO splitting, so if the real crystal has a gap, the top of each band of modes may be too low."]}, "run_times": {"this_property": ["r²SCAN single point (4 atoms, 2,048 k-points): 27 s on 4 vCPUs (AMD EPYC).", "r²SCAN single point, 28 runs: from 17 s (4 atoms, 2,048 k-points) to 48 s (8 atoms, 1,024 k-points) on 16 vCPUs (AMD EPYC), summing to 15 min.", "phonopy, phonon spectrum and thermal properties from given force constants (4 atoms): 1 s on 4 vCPUs (AMD EPYC).", "phonopy, phonon density of states from given force constants (4 atoms): 1 s on 4 vCPUs (AMD EPYC).", "phonopy, phonon dispersion from given force constants (4 atoms): 1 s on 4 vCPUs (AMD EPYC).", "Together these used 4.1 vCPU-hours."]}}